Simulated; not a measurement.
{"formula": "Zr4Cu2C", "space_group": "Fd-3m", "property": "relaxed structure and formation energy", "method": {"name": "r²SCAN", "program": "dft", "known_error": "On alloys and other crystals with few anions or none in our tests, it missed measured formation enthalpies by 0.05 eV per atom and volumes by 1.5% on average. Its competing phases and elements may have used any of our builds. Put on one zero, their energies agreed within 0.13 meV per atom in nine of ten, but about one magnetic run in fifty ended in another state."}, "notes": ["A learned potential took the relaxation's first steps, and DFT finished it. No distortion of lower symmetry was looked for, except any that an order of spins or orbitals brings, so the crystal may be unstable against one.", "The hull is built from a list of measured and predicted phases of these elements, in the same method. Most of those were relaxed by a learned potential and then loosely by DFT, which in a few left the potential's cell as it was.", "In our tests the cohesive energies of 22 transition metals missed by 0.4 eV per atom on average, and a compound carries its elements' errors in proportion.", "The states at the Fermi level are averaged over about 0.1 eV.", "A label such as Zr1 counts that element's sites, in the structure's order.", "The formation energy is relative to ω-Zr (lower in r²SCAN than its usual form), fcc Cu and graphite.", "Our list of phases has no other structure of this formula, so none was compared."], "values": {"formation_energy_eV_per_atom": -0.391, "energy_above_hull_meV_per_atom": 29, "cohesive_energy_eV_per_atom": 5.84, "band_gap_eV": 0.0, "states_at_fermi_level_per_eV_per_atom": 0.65, "unenhanced_sommerfeld_coefficient_mJ_per_K2_per_mol_of_atoms": 1.53, "density_g_per_cm3": 7.04, "volume_Å3_per_atom": 16.99, "magnetic_order": "none", "dimensions_of_bonding": 3, "is_polar": false, "nearest_neighbours_Å": {"Zr–C": 2.3, "Zr–Cu": 2.67}, "neighbours": {"Zr1": "6 Cu at 2.67 Å and 6 Zr at 3.24 Å [icosahedron]", "Zr2": "2 C at 2.30 Å (144° apart), 4 Cu (2 at 2.96 and 2 at 3.26 Å) and 10 Zr (4 at 3.19, 2 at 3.24 and 4 at 3.32 Å)", "Cu": "9 Zr (3 at 2.67, 3 at 2.96 and 3 at 3.26 Å) and 3 Cu at 2.86 Å", "C": "6 Zr at 2.30 Å [CZr₆ octahedron]"}, "lowest_mixture_of_other_formulas": [{"formula": "Zr3CuC", "space_group": "Cmcm", "share_of_atoms": 0.714, "formation_energy_eV_per_atom": -0.523, "structure_is_from": "OQMD"}, {"formula": "Zr7Cu10", "space_group": "Cmce", "share_of_atoms": 0.187, "formation_energy_eV_per_atom": -0.183, "structure_is_from": "the Materials Project"}, {"formula": "Zr2Cu", "space_group": "I4/mmm", "share_of_atoms": 0.099, "formation_energy_eV_per_atom": -0.128, "structure_is_from": "the Materials Project"}], "energy_above_that_mixture_meV_per_atom": 29}, "structure": {"origin_choice": 2, "cell": {"a": 12.393}, "sites": [["Zr", "16c", 0, 0, 0], ["Zr", "48f", 0.4428, 0.125, 0.125], ["Cu", "32e", 0.2066, 0.2066, 0.2066], ["C", "16d", 0.5, 0.5, 0.5]], "relaxed_in": "r²SCAN", "before_relaxation": {"source": "a calculated one from the Alexandria database", "space_group": "Fd-3m", "origin_choice": 2, "cell": {"a": 12.451}, "sites": [["Zr", "16c", 0, 0, 0], ["Zr", "48f", 0.4428, 0.125, 0.125], ["Cu", "32e", 0.2071, 0.2071, 0.2071], ["C", "16d", 0.5, 0.5, 0.5]]}}, "notes_on_the_results": {"notes": ["No lower state came from starting with parallel or opposed spins. The first, coarse run had moments, which died in the relaxation."]}, "run_times": {"relaxation_and_ground_state": ["The learned potential PET-MAD, first guess at the structure, which DFT may not use (28 atoms): 10 s on 4 vCPUs (AMD EPYC).", "r²SCAN single point, 6 runs (28 atoms): from 16 s (4×4×4 k-mesh, light settings) to 35 s (4×4×4 k-mesh, spin-polarised, light settings) on 4 vCPUs (Intel Xeon), summing to 3.0 min.", "r²SCAN single point, 7 runs: from 14 s (28 atoms, 6×6×6 k-mesh) to 2.6 min (56 atoms, 32 k-points, spin-polarised, light settings) on 16 vCPUs, summing to 7.5 min.", "r²SCAN relaxation, 2 runs (28 atoms, 5×5×5 k-mesh, spin-polarised, 5 steps): 24 to 46 s each on 16 vCPUs (Intel Xeon).", "r²SCAN single point with band energies (28 atoms, 5×5×5 k-mesh, bands at 32 k-points): 18 s on 16 vCPUs (Intel Xeon).", "Together these used 2.6 vCPU-hours."]}}